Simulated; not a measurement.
{"material": "amorphous Zr₀.₈Al₀.₂O₁.₃₈N₀.₃₅ on GaN", "family": "amorphous insulators on GaN and silicon carbide", "design": {"channel": "GaN", "host": "Zr", "guest": "Al", "share": 0.2, "nitrogen": 0.2}, "what": "one cell of amorphous Zr₀.₈Al₀.₂O₁.₃₈N₀.₃₅", "formula": "Al8Zr32N14O55", "method": "Quenched from the melt with the learned potential PET-MAD, which also gave the vibrations, and relaxed with its cell in r²SCAN (our DFT code). The gap with vibrations is from one snapshot, so its difference from the gap at rest is noisy. A gap is at Γ. It passes over one filled level for every 20 anions, and up to as many empty ones that are spread over fewer than ten atoms. The optical permittivity is from r²SCAN in VASP.", "check_against_measurements": {"summary": "Barriers for holes were compared with 18 photoemission values from three groups, mostly of simple oxides on GaN. A change of insulator within one group's values was 0.63 eV off, against 1.03 eV for predicting no change, but among the metal oxides alone it was hardly better than predicting no change. Barriers for electrons failed the same check (1.6 eV off, no better than no change), and oxynitrides, the interface's own dipole and the other properties are unchecked.", "properties": {"barrier for holes": {"bar": "missed, with an error in a change of 0.63 eV, where 0.5 was allowed and predicting no change gives 1.03", "least_change_taken_as_resolved": "0.65 eV"}}, "failed": {"barrier for electrons": "an error in a change of 1.63 eV, against a bar of 0.50 and 1.60 for predicting no change"}}, "known_limit": "Against 12 measured cases on GaN and SiC, ten of this method's conduction edges were within about 0.8 eV, as often high as low. MgO's was about 3 eV too low, and that of an oxide of Al and Ti 1.5 eV too high. So a change in the barrier for electrons between insulators was no better than predicting none.", "caveats": ["By our own rule, a cell is partly crystallised if its cations' strongest Bragg peak is over half a perfect crystal's. Glassy ones have 0.15 to 0.4 of it, and some lie between.", "The hybrid's gaps of these glasses can miss those of real films by about 2 eV either way. Silica's is 9.9 eV against a measured 8.9 (Afanas'ev and Stesmans, 2000), and MgO's barriers on GaN are 2.3 eV for holes and 0.1 for electrons, against a measured 1.2 and 2.8 (Supardan and colleagues, 2019)."], "quench_ps": 13.8, "partly_crystallised": false, "density_g_cm3": 4.861, "optical_permittivity_zz": 4.714, "gap_ev": {"r2scan": 3.085, "hse06": 3.882, "dielectric_dependent_pbe0": 4.335, "dielectric_dependent_pbe0_with_vibrations": 4.355}, "cations": {"Al": {"anions_around": 4.25, "median_bond_angstrom": 1.812}, "Zr": {"anions_around": 6.094, "median_bond_angstrom": 2.138}}, "largest_force_left_ev_angstrom": 0.042, "structure_from_learned_potential": {"lattice_angstrom": [[11.254, 0.0, 0.0], [0.0, 11.254, 0.0], [0.0, 0.0, 11.254]], "sites_fractional": [["Al", 0.0975, 0.8758, 0.3611], ["O", 0.4962, 0.1022, 0.038], ["Zr", 0.5001, 0.288, 0.0197], ["O", 0.8597, 0.8059, 0.1195], ["O", 0.2318, 0.0945, 0.9635], ["O", 0.4166, 0.4341, 0.9566], ["O", 0.4537, 0.6732, 0.9379], ["O", 0.2974, 0.1406, 0.4763], ["O", 0.6569, 0.3496, 0.0723], ["Al", 0.1938, 0.0689, 0.8094], ["O", 0.1467, 0.448, 0.0508], ["O", 0.9083, 0.0732, 0.1736], ["O", 0.1024, 0.2753, 0.8937], ["O", 0.6077, 0.6204, 0.4943], ["Zr", 0.6689, 0.4979, 0.1753], ["Zr", 0.604, 0.2529, 0.4218], ["O", 0.5398, 0.0484, 0.4162], ["O", 0.9714, 0.4647, 0.8869], ["Zr", 0.6718, 0.7241, 0.6563], ["Zr", 0.9639, 0.7217, 0.57], ["Zr", 0.1268, 0.7103, 0.0971], ["O", 0.9802, 0.8063, 0.7357], ["O", 0.5796, 0.2252, 0.8663], ["O", 0.1076, 0.6453, 0.9299], ["O", 0.4453, 0.3941, 0.6947], ["O", 0.709, 0.9006, 0.7141], ["O", 0.477, 0.4802, 0.1961], ["Zr", 0.5401, 0.0368, 0.2074], ["O", 0.2918, 0.6493, 0.1246], ["Zr", 0.8659, 0.0273, 0.43], ["O", 0.0158, 0.2866, 0.6863], ["O", 0.8306, 0.4082, 0.2179], ["N", 0.9621, 0.4461, 0.4527], ["O", 0.6543, 0.8452, 0.5132], ["Zr", 0.9492, 0.4393, 0.076], ["Zr", 0.4164, 0.8337, 0.8338], ["Zr", 0.4582, 0.7392, 0.111], ["O", 0.5112, 0.9915, 0.7781], ["O", 0.2572, 0.192, 0.729], ["O", 0.3559, 0.5862, 0.5222], ["O", 0.8812, 0.2777, 0.0169], ["Zr", 0.3504, 0.9893, 0.42], ["O", 0.7082, 0.0422, 0.0918], ["Zr", 0.6283, 0.0429, 0.912], ["Zr", 0.1389, 0.793, 0.8196], ["N", 0.7057, 0.3587, 0.5448], ["N", 0.6131, 0.2026, 0.2471], ["O", 0.7704, 0.9192, 0.3133], ["N", 0.1284, 0.652, 0.5719], ["Zr", 0.8071, 0.5137, 0.8109], ["Al", 0.8991, 0.7056, 0.2534], ["N", 0.2911, 0.6926, 0.7665], ["Zr", 0.4137, 0.5427, 0.809], ["Zr", 0.577, 0.9914, 0.6037], ["Al", 0.125, 0.4949, 0.8992], ["N", 0.0406, 0.2984, 0.206], ["O", 0.9027, 0.8908, 0.5489], ["Zr", 0.1664, 0.2427, 0.0613], ["Zr", 0.6188, 0.3284, 0.7158], ["O", 0.4475, 0.3439, 0.4429], ["Zr", 0.7665, 0.5176, 0.4632], ["N", 0.2575, 0.9218, 0.7758], ["O", 0.584, 0.8569, 0.1969], ["Zr", 0.9249, 0.2259, 0.8471], ["Zr", 0.3027, 0.7399, 0.5884], ["N", 0.7635, 0.6398, 0.3065], ["N", 0.3683, 0.9817, 0.2399], ["O", 0.0295, 0.0623, 0.7908], ["Zr", 0.8729, 0.2806, 0.5746], ["Zr", 0.3609, 0.2605, 0.5882], ["O", 0.8011, 0.5463, 0.0156], ["O", 0.1544, 0.1013, 0.1729], ["Al", 0.8137, 0.951, 0.1654], ["O", 0.6221, 0.862, 0.9518], ["O", 0.7608, 0.6968, 0.8282], ["O", 0.4263, 0.896, 0.5647], ["Zr", 0.248, 0.9687, 0.0987], ["Al", 0.0293, 0.1326, 0.2589], ["Zr", 0.4665, 0.5263, 0.3955], ["Al", 0.1614, 0.3188, 0.7361], ["Zr", 0.3074, 0.4671, 0.1589], ["Zr", 0.6396, 0.7688, 0.3513], ["O", 0.6156, 0.6495, 0.095], ["O", 0.3803, 0.8711, 0.0138], ["N", 0.8025, 0.3344, 0.7595], ["O", 0.2098, 0.3682, 0.5809], ["Zr", 0.1505, 0.4985, 0.4796], ["O", 0.3294, 0.2893, 0.1164], ["N", 0.8242, 0.6069, 0.622], ["Zr", 0.7783, 0.216, 0.1738], ["N", 0.82, 0.106, 0.5976], ["N", 0.8491, 0.2154, 0.3667], ["O", 0.4793, 0.6871, 0.3032], ["O", 0.1474, 0.8478, 0.2138], ["Al", 0.9402, 0.349, 0.3243], ["O", 0.2236, 0.8551, 0.454], ["O", 0.1308, 0.8583, 0.9923], ["O", 0.2624, 0.4913, 0.3278], ["O", 0.9883, 0.7579, 0.3732], ["Zr", 0.7341, 0.7339, 0.9953], ["O", 0.8001, 0.0794, 0.8578], ["O", 0.6259, 0.4986, 0.7907], ["Zr", 0.8798, 0.9746, 0.7141], ["O", 0.5065, 0.7118, 0.7122], ["O", 0.6331, 0.4396, 0.3466], ["O", 0.9942, 0.609, 0.1699], ["O", 0.5383, 0.1827, 0.6049], ["O", 0.2276, 0.452, 0.7969], ["N", 0.0365, 0.0248, 0.3804]]}, "structure_after_r2scan": {"lattice_angstrom": [[11.274, -0.194, -0.17], [-0.194, 11.131, 0.056], [-0.17, 0.056, 11.47]], "sites_fractional": [["Al", 0.1024, 0.8767, 0.3472], ["O", 0.4888, 0.1061, 0.027], ["Zr", 0.4903, 0.2995, 0.0199], ["O", 0.8467, 0.809, 0.1211], ["O", 0.2206, 0.1145, 0.9656], ["O", 0.4412, 0.4214, 0.9123], ["O", 0.4346, 0.6655, 0.9384], ["O", 0.2888, 0.1384, 0.4869], ["O", 0.6613, 0.3416, 0.0786], ["Al", 0.1943, 0.0789, 0.8169], ["O", 0.1374, 0.4525, 0.0632], ["O", 0.8897, 0.0754, 0.2087], ["O", 0.1103, 0.3085, 0.8862], ["O", 0.6191, 0.6107, 0.5012], ["Zr", 0.6622, 0.4968, 0.1777], ["Zr", 0.6049, 0.2423, 0.4262], ["O", 0.5331, 0.0523, 0.4334], ["O", 0.9699, 0.4927, 0.8955], ["Zr", 0.6735, 0.7177, 0.6586], ["Zr", 0.9717, 0.7275, 0.5551], ["Zr", 0.1337, 0.7042, 0.0955], ["O", 0.0066, 0.8176, 0.7115], ["O", 0.5937, 0.2299, 0.8694], ["O", 0.1451, 0.6427, 0.9305], ["O", 0.4549, 0.4025, 0.6798], ["O", 0.7113, 0.8976, 0.7064], ["O", 0.4724, 0.4525, 0.1564], ["Zr", 0.5182, 0.0333, 0.1884], ["O", 0.2913, 0.6343, 0.1451], ["Zr", 0.8702, 0.0251, 0.4231], ["O", 0.0201, 0.297, 0.685], ["O", 0.834, 0.4012, 0.2178], ["N", 0.9561, 0.4385, 0.4541], ["O", 0.6276, 0.8354, 0.5138], ["Zr", 0.9368, 0.453, 0.0752], ["Zr", 0.4199, 0.8379, 0.8454], ["Zr", 0.4526, 0.7194, 0.1107], ["O", 0.5192, 0.9899, 0.7828], ["O", 0.2593, 0.2003, 0.7353], ["O", 0.3826, 0.5963, 0.5475], ["O", 0.9278, 0.2741, 0.0195], ["Zr", 0.3493, 0.0004, 0.4174], ["O", 0.7031, 0.0421, 0.091], ["Zr", 0.6328, 0.0539, 0.9124], ["Zr", 0.1459, 0.7971, 0.8242], ["N", 0.7047, 0.3545, 0.548], ["N", 0.6018, 0.1874, 0.2519], ["O", 0.7608, 0.9077, 0.315], ["N", 0.1316, 0.6437, 0.5471], ["Zr", 0.8303, 0.5235, 0.7787], ["Al", 0.8945, 0.7078, 0.247], ["N", 0.295, 0.7135, 0.7529], ["Zr", 0.408, 0.5524, 0.7895], ["Zr", 0.5689, 0.9839, 0.6083], ["Al", 0.1301, 0.4845, 0.905], ["N", 0.0603, 0.2946, 0.2374], ["O", 0.8807, 0.882, 0.5411], ["Zr", 0.1371, 0.2462, 0.0599], ["Zr", 0.6224, 0.3334, 0.7204], ["O", 0.449, 0.3305, 0.4448], ["Zr", 0.768, 0.5114, 0.4569], ["N", 0.2643, 0.935, 0.8128], ["O", 0.552, 0.8513, 0.215], ["Zr", 0.9312, 0.2278, 0.8421], ["Zr", 0.2967, 0.7409, 0.5778], ["N", 0.7628, 0.6345, 0.3061], ["N", 0.3474, 0.0174, 0.2369], ["O", 0.0321, 0.0712, 0.7926], ["Zr", 0.8737, 0.283, 0.5735], ["Zr", 0.365, 0.256, 0.5959], ["O", 0.7955, 0.5524, 0.0367], ["O", 0.1111, 0.0843, 0.1422], ["Al", 0.8007, 0.9496, 0.1717], ["O", 0.6176, 0.8588, 0.9538], ["O", 0.7854, 0.7023, 0.8282], ["O", 0.4111, 0.9025, 0.5743], ["Zr", 0.2399, 0.9762, 0.0854], ["Al", 0.0364, 0.1286, 0.2622], ["Zr", 0.4697, 0.5149, 0.4242], ["Al", 0.1684, 0.3299, 0.7323], ["Zr", 0.2977, 0.452, 0.1809], ["Zr", 0.636, 0.7617, 0.3542], ["O", 0.6138, 0.6501, 0.093], ["O", 0.3771, 0.8646, 0.0324], ["N", 0.8115, 0.3358, 0.7569], ["O", 0.2186, 0.3703, 0.5829], ["Zr", 0.1424, 0.4835, 0.4733], ["O", 0.3106, 0.2916, 0.1006], ["N", 0.8383, 0.61, 0.6114], ["Zr", 0.7608, 0.214, 0.1876], ["N", 0.8404, 0.1032, 0.5934], ["N", 0.8287, 0.2193, 0.3758], ["O", 0.4925, 0.6458, 0.2995], ["O", 0.1539, 0.8444, 0.2075], ["Al", 0.9389, 0.3413, 0.3266], ["O", 0.2275, 0.8569, 0.4403], ["O", 0.1162, 0.8543, 0.9934], ["O", 0.2798, 0.4827, 0.3503], ["O", 0.986, 0.7642, 0.3644], ["Zr", 0.7332, 0.7312, 0.9879], ["O", 0.8037, 0.0783, 0.8514], ["O", 0.6521, 0.5155, 0.7613], ["Zr", 0.8819, 0.9716, 0.7073], ["O", 0.5209, 0.7155, 0.7332], ["O", 0.6282, 0.4314, 0.3449], ["O", 0.9936, 0.6162, 0.169], ["O", 0.5389, 0.1814, 0.617], ["O", 0.2304, 0.4701, 0.7914], ["N", 0.0419, 0.0222, 0.3831]]}, "run_times": ["r²SCAN and HSE06 on the channel's crystal in our DFT code (4 atoms): 11 s on 16 vCPUs (Intel Xeon).", "melt, quench and vibrations of the glass with PET-MAD, 6 runs (109 atoms): 1,829 to 2,073 s each on 4 vCPUs (AMD EPYC).", "r²SCAN relaxation of the glass in our DFT code, 6 runs (109 atoms): 206 to 485 s each on 16 vCPUs (AMD EPYC, Intel Xeon).", "levels of the glass in our DFT code, once with HSE06 and twice with dielectric-dependent PBE0, 6 runs (109 atoms): 236 to 750 s each on 16 vCPUs (AMD EPYC, Intel Xeon).", "melt and quench of the insulator on the channel with PET-MAD, 10 runs (288 atoms): 1,097 to 1,921 s each on 16 vCPUs (AMD EPYC, Intel Xeon).", "r²SCAN relaxation of the stack in our DFT code, 10 runs (378 atoms): 381 to 958 s each on 16 vCPUs (AMD EPYC, Intel Xeon)."]}